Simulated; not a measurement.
{"formula": "Sb2Se3", "space_group": "R-3c", "property": "Mössbauer parameters", "of": {"nucleus": "121Sb"}, "method": {"name": "r²SCAN+rVV10", "program": "dft", "known_error": "In our tests its isomer shifts missed 16 measured ones by 0.5 mm/s on average, and its quadrupole couplings missed 83 measured ones of various elements, three of them Sb's, by 10% in the median."}, "notes": ["The parameters are for atoms at rest. Velocities are for the γ ray of 37.13 keV. The coupling is eQVzz, for the ground level's tabulated quadrupole moment Q of −543 mb (Stone, IAEA, INDC(NDS)-0833, 2021).", "The isomer shift is against InSb, from the density at the nucleus by a straight line that is fitted to the measured shifts of 16 sites. In our tests that line put InSb itself at +0.47 mm/s, and not at zero. How well it ranks similar crystals hasn't been tested.", "Spin–orbit coupling is left out, which can move the gradients at and beside Sb. In our tests it moved some heavy elements' by next to nothing, and Bi's in Bi₂Se₃ by over half.", "The remaining notes are on the crystal's structure and ground state.", "The ground state's two gaps alone don't show whether spin–orbit coupling has inverted the bands."], "caution": "The crystal's structure or ground state is in some doubt; see the notes after the results.", "structure": {"cell": {"a": 7.324, "c": 19.223}, "sites": [["Sb", "12c", 0, 0, 0.1577], ["Se", "18e", 0.2922, 0, 0.25]], "relaxed_in": "r²SCAN+rVV10", "starting_structure": "a calculated one from the Alexandria database"}, "values": {"sites": {"Sb": {"isomer_shift_mm_per_s": -7.31, "quadrupole_coupling_mm_per_s": 1.84, "Vzz_1e21_V_per_m2": -4.19, "asymmetry": 0, "Vzz_axis": "along c"}}}, "ground_state": {"method": "r²SCAN+rVV10", "program": "dft", "energy_above_hull_meV_per_atom": 115, "magnetic_order": "none"}, "notes_on_the_results": {"notes": ["By Löwdin's projections, Sb's valence shell holds 1.92 s and 2.41 p electrons, of which the p orbital along the axis of Vzz holds 0.82 electrons, and the two across it 0.80 each on average. These counts move charge from anions to cations, so they compare only between sites with like neighbours, and to about 0.03 electron. In our tests an imbalance of under 0.2 electron followed the gradient poorly. In a few test crystals an s electron was worth about −19 mm/s of shift, and a p electron +1.", "The remaining notes are on the crystal's structure and ground state.", "The crystal lies 115 meV per atom above another structure of this formula, a measured one (COD 1537807) in space group Pnma, whose strongest bonds, judged by their lengths, form chains.", "In r²SCAN+rVV10, a gap as narrow as this crystal's is often half the real one, or less."]}, "run_times": {"this_property": ["r²SCAN+rVV10 single point with electric field gradients (10 atoms, 5×5×5 k-mesh): 15 s on 4 vCPUs (AMD EPYC).", "r²SCAN+rVV10 single point (10 atoms, 5×5×5 k-mesh): 18 s on 4 vCPUs (AMD EPYC).", "Together these used 2.2 vCPU-minutes."]}}